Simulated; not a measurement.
{"formula": "Nb7Te12", "space_group": "C2/m", "property": "magnetic moments under pressure", "method": {"name": "r²SCAN+rVV10, from cells of slightly less and more volume with the shape and atoms relaxed, at 0 K", "program": "dft", "known_error": "In our tests of r²SCAN on three strongly magnetic metals, the net moment's fall with pressure was within 12% of the measured one in two of them, but three times too small in YFe₂, and in 29 crystals whose d ln m/d ln V was 1 or more, another meta-GGA found no magnetic order in half, and typically differed by a factor of two in the rest."}, "notes": ["Its molecules, chains or layers are only weakly bound to one another, so the modulus, and any slope per GPa, is rough.", "The values leave out spin–orbit coupling.", "The remaining notes are on the crystal's structure and ground state.", "r²SCAN+rVV10 can give a metal moments that are too large, or that the real one lacks, and can choose the wrong order."], "caution": "Some of these results are doubtful; see the notes after them.", "structure": {"cell": {"a": 6.427, "b": 11.131, "c": 14.154, "beta": 98.71}, "sites": [["Nb", "2a", 0, 0, 0], ["Nb", "4i", 0.0831, 0, 0.2491], ["Nb", "8j", 0.084, 0.3334, 0.2518], ["Te", "4i", 0.2042, 0, 0.6199], ["Te", "4i", 0.3002, 0, 0.8777], ["Te", "8j", 0.2113, 0.1705, 0.1223], ["Te", "8j", 0.2077, 0.3345, 0.6198]], "relaxed_in": "r²SCAN+rVV10", "starting_structure": "a guess, made by putting other elements into a known structure and scaling its cell"}, "values": {"log_moment_slope_with_log_volume": 2.25, "hydrostatic_bulk_modulus_GPa": 45.9}, "ground_state": {"method": "r²SCAN+rVV10", "program": "dft", "energy_above_hull_meV_per_atom": 15, "magnetic_order": "antiferromagnetic", "kind_of_order_is_decided_in_this_method": false}, "notes_on_the_results": {"notes": ["Those differ slightly, which adds to the error of any difference between the runs, and can by itself fail a check.", "With 2% less and more volume (steps of 0.02 in ln V), and the shape and atoms relaxed, in the same magnetic order, the pressure changes by +1.01 and −0.83 GPa, which is a bulk modulus of 45.9 GPa. Each 1% of volume changes a by 0.24%, b by 0.24% and c by 0.52%, and the angles too.", "The integral of the spin density's size, which is 0.13 μB per atom, changes by −4.60% when squeezed and by +4.39% when stretched, so d ln m/d ln V is 2.25.", "The remaining notes are on the crystal's structure and ground state.", "The magnetic order is undecided, since the lowest states are too close to rank with confidence."]}, "run_times": {"this_property": ["r²SCAN+rVV10 relaxation in a fixed cell, 8 runs (38 atoms, 105 k-points, spin-polarised): from 2.6 min to 27 min (both of those: 3 steps) on 16 vCPUs (Intel Xeon), summing to 97 min.", "r²SCAN+rVV10 relaxation in a fixed cell (38 atoms, 105 k-points, spin-polarised, 4 steps): 5.5 h on 16 vCPUs (Intel Xeon).", "Together these used 114 vCPU-hours."]}}